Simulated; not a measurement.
{"formula": "HfV2MoO6", "space_group": "R3", "property": "surface energy and band edges", "of": {"face": "(1 0 -1 4)", "terminations": ["half a plane of O, with O at 0.11 Å and 2 O at 0.94 Å beneath it as cut", "half a plane of O, with 2 O at 0.78 Å beneath it as cut"]}, "method": {"name": "r²SCAN+U (U = 1 eV on V and 2.7 eV on Mo) on a slab", "program": "our DFT code"}, "notes": ["The cut leaves half of one plane on each side, and a face that ends in a whole plane can have very different values.", "The cut breaks 9.9 V–O (1.98 to 2.16 Å), 6.2 Mo–O (2.13 to 2.15 Å) and 3.7 Hf–O (2.16 Å) bonds per nm², for the two new faces together.", "The slab's two sides differ, so its energy and stress are their means, and any pair of numbers is in the order of the terminations.", "With a U, the d or f electrons at a face may have several states, and no other was sought.", "The slab is bare and stoichiometric. A learned potential (PET-OMat) chose its cut.", "The values leave out spin–orbit coupling.", "The remaining notes are on the crystal's structure and ground state.", "In r²SCAN+U, our DFT code puts Mo₂O₃, of which our lists have no measured sample, 0.2 eV per Mo below a mixture of Mo and MoO₂, with the metal at its fitted energy. VASP, whose U acts on other orbitals, puts it 0.1 eV above. So the energy of a reaction in which trivalent Mo changes its valence is unsure by a few tenths of an eV per Mo, which can bear on the energy above the hull.", "The gap in r²SCAN+U may be too narrow, but a U on Mo or W can also open a gap in a crystal that is really a metal.", "r²SCAN+U can choose the wrong magnetic order, or give one to a crystal that really has none."], "caution": "Some of these results are doubtful; see the notes after them.", "structure": {"cell": {"a": 5.218, "c": 14.505}, "sites": [["Hf", "3a", 0, 0, 0], ["V", "3a", 0, 0, 0.198], ["V", "3a", 0, 0, 0.7017], ["Mo", "3a", 0, 0, 0.5042], ["O", "9b", 0.0013, 0.3029, 0.6045], ["O", "9b", 0.0321, 0.6807, 0.7655]], "relaxed_in": "r²SCAN+U (U = 1 eV on V and 2.7 eV on Mo)", "starting_structure": "a calculated one from the Alexandria database", "slab": {"atoms": 120, "thickness_A": 17.0, "surface_cell": {"a": 5.22, "b": 15.45, "gamma": 90.0}}}, "values": {"mean_surface_energy_J_per_m2": null, "ionisation_energy_eV": null, "electron_affinity_eV": null}, "ground_state": {"method": "r²SCAN+U", "program": "our DFT code", "energy_above_hull_meV_per_atom": 65, "magnetic_order": "antiferromagnetic"}, "notes_on_the_results": {"notes": ["Those differ slightly, which adds to the error of any difference between the runs, and can by itself fail a check.", "As cut, the slab has an electric field inside, from a polar cut or from charge that passes between its sides, and it wasn't relaxed. Another termination of this face needn't have one. Such a field tilts a slab's levels, and makes its energy depend on its thickness. So its figures are unreliable, and none is given as a value.", "The remaining notes are on the crystal's structure and ground state.", "The crystal's relaxation began in space group P1 with 10 atoms in the primitive cell, and ended within 0.03 Å of the higher symmetry of space group R3.", "The lowest calculated mixture of competing phases rests on the fitted energy of Mo, with which that metal's compounds are usually off by 0.1 eV for each of its atoms, and seldom by over 0.3. Alloys and other metal-rich compounds of Mo are left out in r²SCAN+U, and one of them might lower the mixture."], "on_the_method": {"known_error": "None applies, since it gives no value."}}, "run_times": {"this_property": ["The learned potential PET-OMat, first guess at the structure, which DFT may not use (20 atoms): 9 s on 4 vCPUs (AMD EPYC).", "The learned potential PET-OMat, screening and relaxations of candidate slabs, 8 runs: from 7 s (at most 96 atoms) to 6.3 min (at most 196 atoms, 7 faces) on 16 vCPUs, summing to 15 min.", "Our DFT code, r²SCAN+U single point (60 atoms, 36 k-points, spin-polarised, cell with vacuum): 24 min on 16 vCPUs (AMD EPYC).", "Our DFT code, r²SCAN+U single point (60 atoms, 121 k-points, spin-polarised, cell with vacuum): 44 min on 32 vCPUs (Intel Xeon).", "Our DFT code, r²SCAN+U single point, 24 runs (spin-polarised): from 17 s (20 atoms, 156 k-points) to 57 min (160 atoms, 12 k-points, cell with vacuum) on 16 vCPUs, summing to 4.4 h.", "Our DFT code, r²SCAN+U single point, 8 runs (spin-polarised, cell with vacuum): from 13 min (100 atoms, 66 k-points) to 1.8 h (160 atoms, 44 k-points) on 32 vCPUs, summing to 5.9 h.", "Our DFT code, r²SCAN+U relaxation in a fixed cell, 6 runs (spin-polarised): from 2.5 min (20 atoms, 156 k-points, 7 steps) to 58 min (100 atoms, 10 k-points, cell with vacuum, 20 steps) on 16 vCPUs, summing to 1.9 h.", "Our DFT code, r²SCAN+U relaxation in a fixed cell, 4 runs (spin-polarised): from 8.8 min (20 atoms, 1,188 k-points, 6 steps) to 76 min (160 atoms, 21 k-points, cell with vacuum, 11 steps) on 32 vCPUs (Intel Xeon), summing to 2.6 h.", "Our DFT code, r²SCAN+U single point with band energies, 3 runs (spin-polarised): from 14 s (20 atoms, 98 k-points, bands at 1 k-point) to 43 min (160 atoms, 12 k-points, bands at 22 k-points, cell with vacuum) on 16 vCPUs, summing to 51 min.", "Our DFT code, r²SCAN+U single point with band energies (20 atoms, 32 k-points, bands at 1 k-point, spin-polarised): 10 s on 4 vCPUs (AMD EPYC).", "Our DFT code, r²SCAN+U single point with band energies (160 atoms, 44 k-points, bands at 22 k-points, spin-polarised, cell with vacuum): 64 min on 32 vCPUs (Intel Xeon).", "Our DFT code, HSE06 single point with band energies (20 atoms, 32 k-points, bands at 2 k-points, spin-polarised): 73 s on 16 vCPUs (AMD EPYC).", "Our DFT code, HSE06 single point (80 atoms, 4 k-points, spin-polarised, cell with vacuum): 2.5 h on 32 vCPUs (Intel Xeon).", "Together these used 534 vCPU-hours.", "These runs were for 9 cuts of its faces together."]}}